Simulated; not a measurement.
{"series": "on bare Au(111): TiL₄ dissociates at its bond to L", "what_changes": "the ligand L", "about": "These values are gathered from the members' own records, and the series may have further members that aren't given here. A pair of members is compared in the methods that have both. The methods disagree on it if two put it in opposite orders, each by more than any stated margin, and it's otherwise too close to tell if one is within that margin. Signs are counted likewise. A percentage is null where the mean size is within the margin. Agreement between methods doesn't show that they're right.", "quantities": [{"quantity": "the barrier from the lowest earlier minimum on the surface to the saddle, in eV", "methods_and_checks": ["Plane-wave PAW DFT on slabs in the DFT code, with no zero-point terms. A learned potential proposed the structures, r²SCAN+rVV10 converged them, and any other method is a single point on those. This sort of step missed our check against measurements. Against 10 barriers from the gas to the dissociation of H₂, CH₄ and NH₃ on elemental metals, derived from experiments, r²SCAN+rVV10 was off by 0.34 eV on average (55% of their mean size), and too low in 9. Of 24 differences over 0.3 eV between those cases, r²SCAN+rVV10 had the right sign in 24, and was off by 0.26 eV (35%) on average. Most of the references are for a rigid face, where ours relaxes. That of H₂ on Ru is on the way in from the gas, where ours is a later saddle. No precursor was checked. RPBE has no dispersion term, so can put a state that dispersion binds, as it does a large adsorbed molecule, far too high. The methods' agreement is therefore also counted without it."], "members": [{"member": "Cl", "r²SCAN+rVV10": 0.52, "rev-vdW-DF2": 0.7, "RPBE": 1.25}, {"member": "NMe₂", "note": "Its own record lists a doubt.", "r²SCAN+rVV10": 0.95, "rev-vdW-DF2": 0.9, "RPBE": 0.76}], "agreement": {"margin": 0.03, "all methods but RPBE": {"on_each_member's_sign": {"agree": 2, "disagree": 0}, "on_each_pair's_order": {"agree": 1, "disagree": 0}}, "all methods": {"on_each_member's_sign": {"agree": 2, "disagree": 0}, "on_each_pair's_order": {"agree": 0, "disagree": 1}}, "rev-vdW-DF2 against r²SCAN+rVV10": {"on_each_member's_sign": {"agree": 2, "disagree": 0}, "on_each_pair's_order": {"agree": 1, "disagree": 0}, "mean_difference": 0.065, "mean_absolute_difference_as_percent_of_the_mean_size": 15.6, "mean_absolute_difference_in_changes_between_members_as_percent_of_their_mean_size": 53.5}, "RPBE against r²SCAN+rVV10": {"on_each_member's_sign": {"agree": 2, "disagree": 0}, "on_each_pair's_order": {"agree": 0, "disagree": 1}, "mean_difference": 0.27, "mean_absolute_difference_as_percent_of_the_mean_size": 62.6, "mean_absolute_difference_in_changes_between_members_as_percent_of_their_mean_size": 214.0}}}, {"quantity": "the largest rise on the whole way from the reactants to the products, any desorption included, in eV", "methods_and_checks": ["Plane-wave PAW DFT on slabs in the DFT code, with no zero-point terms. A learned potential proposed the structures, r²SCAN+rVV10 converged them, and any other method is a single point on those. This sort of step missed our check against measurements. Against 10 barriers from the gas to the dissociation of H₂, CH₄ and NH₃ on elemental metals, derived from experiments, r²SCAN+rVV10 was off by 0.34 eV on average (55% of their mean size), and too low in 9. Of 24 differences over 0.3 eV between those cases, r²SCAN+rVV10 had the right sign in 24, and was off by 0.26 eV (35%) on average. Most of the references are for a rigid face, where ours relaxes. That of H₂ on Ru is on the way in from the gas, where ours is a later saddle. No precursor was checked. RPBE has no dispersion term, so can put a state that dispersion binds, as it does a large adsorbed molecule, far too high. The methods' agreement is therefore also counted without it."], "members": [{"member": "Cl", "r²SCAN+rVV10": 0.52, "rev-vdW-DF2": 0.7, "RPBE": 1.7}, {"member": "NMe₂", "note": "Its own record lists a doubt.", "r²SCAN+rVV10": 0.95, "rev-vdW-DF2": 0.9, "RPBE": 2.45}], "agreement": {"margin": 0.03, "all methods but RPBE": {"on_each_member's_sign": {"agree": 2, "disagree": 0}, "on_each_pair's_order": {"agree": 1, "disagree": 0}}, "all methods": {"on_each_member's_sign": {"agree": 2, "disagree": 0}, "on_each_pair's_order": {"agree": 1, "disagree": 0}}, "rev-vdW-DF2 against r²SCAN+rVV10": {"on_each_member's_sign": {"agree": 2, "disagree": 0}, "on_each_pair's_order": {"agree": 1, "disagree": 0}, "mean_difference": 0.065, "mean_absolute_difference_as_percent_of_the_mean_size": 15.6, "mean_absolute_difference_in_changes_between_members_as_percent_of_their_mean_size": 53.5}, "RPBE against r²SCAN+rVV10": {"on_each_member's_sign": {"agree": 2, "disagree": 0}, "on_each_pair's_order": {"agree": 1, "disagree": 0}, "mean_difference": 1.34, "mean_absolute_difference_as_percent_of_the_mean_size": 182.3, "mean_absolute_difference_in_changes_between_members_as_percent_of_their_mean_size": 74.4}}}, {"quantity": "the saddle's energy from the gas, in eV", "methods_and_checks": ["Plane-wave PAW DFT on slabs in the DFT code, with no zero-point terms. A learned potential proposed the structures, r²SCAN+rVV10 converged them, and any other method is a single point on those. This sort of step missed our check against measurements. Against 10 barriers from the gas to the dissociation of H₂, CH₄ and NH₃ on elemental metals, derived from experiments, r²SCAN+rVV10 was off by 0.34 eV on average (55% of their mean size), and too low in 9. Of 24 differences over 0.3 eV between those cases, r²SCAN+rVV10 had the right sign in 24, and was off by 0.26 eV (35%) on average. Most of the references are for a rigid face, where ours relaxes. That of H₂ on Ru is on the way in from the gas, where ours is a later saddle. No precursor was checked. RPBE has no dispersion term, so can put a state that dispersion binds, as it does a large adsorbed molecule, far too high. The methods' agreement is therefore also counted without it."], "members": [{"member": "Cl", "r²SCAN+rVV10": -0.16, "rev-vdW-DF2": 0.23, "RPBE": 1.7}, {"member": "NMe₂", "note": "Its own record lists a doubt.", "r²SCAN+rVV10": -0.58, "rev-vdW-DF2": -0.14, "RPBE": 2.45}], "agreement": {"margin": 0.03, "all methods but RPBE": {"on_each_member's_sign": {"agree": 1, "disagree": 1}, "on_each_pair's_order": {"agree": 1, "disagree": 0}}, "all methods": {"on_each_member's_sign": {"agree": 0, "disagree": 2}, "on_each_pair's_order": {"agree": 0, "disagree": 1}}, "rev-vdW-DF2 against r²SCAN+rVV10": {"on_each_member's_sign": {"agree": 1, "disagree": 1}, "on_each_pair's_order": {"agree": 1, "disagree": 0}, "mean_difference": 0.415, "mean_absolute_difference_as_percent_of_the_mean_size": 112.2, "mean_absolute_difference_in_changes_between_members_as_percent_of_their_mean_size": 11.9}, "RPBE against r²SCAN+rVV10": {"on_each_member's_sign": {"agree": 0, "disagree": 2}, "on_each_pair's_order": {"agree": 0, "disagree": 1}, "mean_difference": 2.45, "mean_absolute_difference_as_percent_of_the_mean_size": 660.8, "mean_absolute_difference_in_changes_between_members_as_percent_of_their_mean_size": 278.6}}}, {"quantity": "the adsorption energy, in eV", "methods_and_checks": ["Plane-wave PAW DFT on slabs in the DFT code, with no zero-point terms. A learned potential proposed the structures, r²SCAN+rVV10 converged them, and any other method is a single point on those. This sort of step missed our check against measurements. Against 10 barriers from the gas to the dissociation of H₂, CH₄ and NH₃ on elemental metals, derived from experiments, r²SCAN+rVV10 was off by 0.34 eV on average (55% of their mean size), and too low in 9. Of 24 differences over 0.3 eV between those cases, r²SCAN+rVV10 had the right sign in 24, and was off by 0.26 eV (35%) on average. Most of the references are for a rigid face, where ours relaxes. That of H₂ on Ru is on the way in from the gas, where ours is a later saddle. No precursor was checked. RPBE has no dispersion term, so can put a state that dispersion binds, as it does a large adsorbed molecule, far too high. The methods' agreement is therefore also counted without it."], "members": [{"member": "Cl", "r²SCAN+rVV10": -0.68, "rev-vdW-DF2": -0.47, "RPBE": 0.45}, {"member": "NMe₂", "note": "Its own record lists a doubt.", "r²SCAN+rVV10": -1.53, "rev-vdW-DF2": -1.04, "RPBE": 1.7}], "agreement": {"margin": 0.03, "all methods but RPBE": {"on_each_member's_sign": {"agree": 2, "disagree": 0}, "on_each_pair's_order": {"agree": 1, "disagree": 0}}, "all methods": {"on_each_member's_sign": {"agree": 0, "disagree": 2}, "on_each_pair's_order": {"agree": 0, "disagree": 1}}, "rev-vdW-DF2 against r²SCAN+rVV10": {"on_each_member's_sign": {"agree": 2, "disagree": 0}, "on_each_pair's_order": {"agree": 1, "disagree": 0}, "mean_difference": 0.35, "mean_absolute_difference_as_percent_of_the_mean_size": 31.7, "mean_absolute_difference_in_changes_between_members_as_percent_of_their_mean_size": 32.9}, "RPBE against r²SCAN+rVV10": {"on_each_member's_sign": {"agree": 0, "disagree": 2}, "on_each_pair's_order": {"agree": 0, "disagree": 1}, "mean_difference": 2.18, "mean_absolute_difference_as_percent_of_the_mean_size": 197.3, "mean_absolute_difference_in_changes_between_members_as_percent_of_their_mean_size": 247.1}}}, {"quantity": "the reaction energy, in eV", "methods_and_checks": ["Plane-wave PAW DFT on slabs in the DFT code, with no zero-point terms. A learned potential proposed the structures, r²SCAN+rVV10 converged them, and any other method is a single point on those. This sort of step missed our check against measurements. Against 10 barriers from the gas to the dissociation of H₂, CH₄ and NH₃ on elemental metals, derived from experiments, r²SCAN+rVV10 was off by 0.34 eV on average (55% of their mean size), and too low in 9. Of 24 differences over 0.3 eV between those cases, r²SCAN+rVV10 had the right sign in 24, and was off by 0.26 eV (35%) on average. Most of the references are for a rigid face, where ours relaxes. That of H₂ on Ru is on the way in from the gas, where ours is a later saddle. No precursor was checked. RPBE has no dispersion term, so can put a state that dispersion binds, as it does a large adsorbed molecule, far too high. The methods' agreement is therefore also counted without it."], "members": [{"member": "Cl", "r²SCAN+rVV10": -0.28, "rev-vdW-DF2": 0.1, "RPBE": 1.58}, {"member": "NMe₂", "note": "Its own record lists a doubt.", "r²SCAN+rVV10": -1.08, "rev-vdW-DF2": -0.59, "RPBE": 2.23}], "agreement": {"margin": 0.03, "all methods but RPBE": {"on_each_member's_sign": {"agree": 1, "disagree": 1}, "on_each_pair's_order": {"agree": 1, "disagree": 0}}, "all methods": {"on_each_member's_sign": {"agree": 0, "disagree": 2}, "on_each_pair's_order": {"agree": 0, "disagree": 1}}, "rev-vdW-DF2 against r²SCAN+rVV10": {"on_each_member's_sign": {"agree": 1, "disagree": 1}, "on_each_pair's_order": {"agree": 1, "disagree": 0}, "mean_difference": 0.435, "mean_absolute_difference_as_percent_of_the_mean_size": 64.0, "mean_absolute_difference_in_changes_between_members_as_percent_of_their_mean_size": 13.8}, "RPBE against r²SCAN+rVV10": {"on_each_member's_sign": {"agree": 0, "disagree": 2}, "on_each_pair's_order": {"agree": 0, "disagree": 1}, "mean_difference": 2.58, "mean_absolute_difference_as_percent_of_the_mean_size": 380.1, "mean_absolute_difference_in_changes_between_members_as_percent_of_their_mean_size": 181.2}}}]}